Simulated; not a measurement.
{"material": "amorphous Sb₁₂Te₈₈", "nominal_atomic_percent": {"Sb": 12.0, "Te": 88.0}, "how_its_cells_were_made": "A learned potential (a NEP) cooled 6 melts of about 100 atoms (starting temperature 1200 K) at 0.7 to 2.1 K/ps, under 0.3 GPa, and another, PET-MAD, annealed them. VASP, in r²SCAN+rVV10 without spin, then relaxed each glass's atoms and volume at 0 K. The melts were cooled under a load, which was chosen to bring six trial glasses near their measured densities. So fast a quench leaves more disorder than a real glass has, and the composition may really crystallise or unmix.", "remarks": ["Some of these results are doubtful; see the notes after them."], "cell": "Number 5 of 5. One cell's values scatter about the glass's.", "atoms_in_the_cell": {"Sb": 12, "Te": 88}, "structure": {"method": "A learned potential's quench, last relaxed in r²SCAN+rVV10 by our DFT code.", "cubic_cell_side_angstrom": 15.386, "positions_angstrom": {"Sb": [[1.37, 7.32, 7.69], [12.1, 12.36, 10.14], [9.74, 0.01, 12.09], [3.8, 10.19, 9.65], [12.82, 0.77, 2.46], [10.26, 4.18, 11.48], [0.36, 11.52, 8.02], [2.96, 7.1, 15.3], [5.49, 6.0, 9.19], [12.82, 1.28, 9.66], [10.68, 4.12, 1.78], [6.98, 11.58, 1.83]], "Te": [[1.83, 4.33, 0.22], [13.52, 5.12, 8.86], [14.1, 5.51, 4.28], [3.9, 0.39, 4.58], [9.68, 11.03, 0.73], [9.98, 9.55, 3.53], [10.49, 7.45, 9.75], [9.95, 13.86, 2.9], [4.32, 15.21, 1.1], [4.08, 2.84, 8.7], [3.07, 12.72, 7.84], [1.17, 0.83, 1.33], [1.56, 5.07, 5.76], [6.35, 1.41, 7.7], [3.86, 14.32, 13.74], [1.19, 15.14, 13.62], [13.18, 8.3, 10.43], [1.23, 1.92, 3.96], [7.29, 4.29, 11.24], [9.27, 12.22, 13.51], [4.16, 1.34, 11.18], [9.09, 7.98, 12.81], [7.5, 8.04, 8.9], [13.61, 3.23, 1.17], [3.6, 3.24, 13.69], [4.09, 7.95, 7.47], [1.63, 7.44, 12.88], [9.88, 1.79, 9.8], [13.64, 6.24, 13.6], [7.03, 2.3, 14.27], [7.84, 4.58, 2.8], [9.36, 12.05, 9.45], [7.0, 7.19, 1.39], [13.71, 7.84, 5.86], [6.34, 14.17, 4.48], [3.17, 6.41, 3.7], [8.77, 0.57, 4.42], [10.87, 15.26, 0.61], [13.56, 12.41, 14.78], [14.06, 8.49, 0.16], [12.48, 14.8, 12.12], [3.7, 11.27, 5.47], [0.79, 9.14, 5.54], [2.21, 13.41, 1.87], [9.61, 11.7, 5.35], [15.29, 10.41, 13.94], [13.3, 10.51, 3.27], [10.56, 6.91, 6.95], [3.77, 10.95, 2.21], [7.37, 2.07, 1.6], [13.25, 1.84, 14.03], [14.69, 0.61, 5.54], [3.68, 4.08, 2.32], [0.89, 7.6, 1.81], [11.65, 6.43, 2.99], [6.22, 12.99, 10.7], [6.74, 5.44, 6.62], [6.35, 13.53, 7.28], [12.46, 3.11, 7.23], [10.94, 5.95, 14.19], [6.75, 13.89, 0.15], [0.07, 13.34, 5.42], [12.36, 14.4, 7.8], [9.45, 14.07, 7.5], [1.09, 9.57, 10.04], [6.8, 0.39, 10.6], [11.15, 2.41, 4.11], [6.57, 9.74, 15.09], [11.19, 10.51, 12.39], [9.34, 4.45, 7.03], [7.3, 8.55, 3.74], [9.91, 2.38, 13.8], [13.42, 3.67, 11.68], [3.77, 10.08, 14.95], [0.0, 13.11, 10.4], [4.36, 8.32, 11.96], [7.07, 9.52, 11.23], [1.43, 2.15, 12.09], [3.47, 12.99, 10.95], [0.34, 0.38, 9.58], [7.32, 5.91, 13.52], [0.48, 3.61, 8.33], [6.18, 10.74, 6.65], [2.05, 4.95, 10.13], [14.4, 12.78, 2.0], [12.89, 10.14, 8.26], [5.18, 2.75, 5.38], [12.62, 12.2, 5.44]]}}, "density": {"method": "The volume that VASP's r²SCAN+rVV10 gave after the learned potential's quench.", "known_error": "It was about 4% under the measured density in 32 chalcogenide glasses and films.", "g_per_cm3": 5.79}, "thermal_conductivity": {"method": "Calculated by the harmonic theory of Allen and Feldman, in r²SCAN+rVV10 without spin, by our plane-wave PAW DFT code. That relaxed the cell's atoms again at its volume, to 0.003 eV/Å, and found its force constants by perturbation theory, at 300 eV and Γ. They were interpolated to 4×4×4 wavevectors, with the long-ranged forces of the Born charges. A mode's diffusivity sums its couplings to the others by the heat flux, and we gave that sum's delta function a Gaussian's standard deviation of 0.25 meV, which is four spacings of the lower half of the modes. The modes have Bose–Einstein statistics, and the structure is frozen at every temperature. Anharmonicity, the long free paths of sound waves, any electrons' heat and a film's interfaces are left out.", "known_error": "It usually reads low, and it failed its check on changes. For about 35 chalcogenide glasses and films at room temperature, it gave a median of about 0.75 of the measured value, and 0.6 to 1.15 for eight in ten. Most bulk selenides read about 0.7, as did Ge₂Sb₂Te₅, the best-measured film, while one laboratory's films and two Te-rich glasses mostly read high. It followed the changes among bulk Ge–Ga–Se glasses, but among like tellurides it did worse than assuming none. Other temperatures are unchecked, and many such glasses soften or crystallise below 600 K.", "cautions": ["Some of these results are doubtful; see the notes after them."], "at_300_k_w_per_m_k": 0.158, "along_x_y_and_z_at_300_k_w_per_m_k": [0.152, 0.157, 0.165], "by_temperature_w_per_m_k": {"100 K": 0.149, "150 K": 0.154, "200 K": 0.156, "250 K": 0.157, "300 K": 0.158, "400 K": 0.158, "500 K": 0.158, "600 K": 0.159}, "notes_on_the_results": {"cautions": ["In this cell, some interpolated modes away from Γ are imaginary, and are left out."]}}, "dielectric_response": {"method": "Perturbation theory in r²SCAN+rVV10 by our DFT code, on one shifted k-point, with the ions' part from the harmonic modes at Γ. One soft mode can dominate that part in a cell.", "known_error": "These weren't checked against measurements, and defect levels in a quenched cell's gap can inflate them. In 99 chalcogenide cells the electronic constant was a median 6% above that of a method in VASP, and the static one 9%. In this cell, the program warned that the k-points may be too few for this response.", "electronic_dielectric_constant": 21.7, "static_dielectric_constant": 57.5, "mean_born_charges_e": {"Sb": 4.18, "Te": -0.57}}, "notes_on_the_results": {"remarks": ["4 of the 6 melts showed Bragg peaks at first, and ended amorphous only when cooled again, faster.", "1 of the 6 melts ended with crystallites or stacked layers, and is left out."]}, "run_times": ["r²SCAN+rVV10 relaxation, perturbation theory with a field and Allen–Feldman sums in our DFT code (100 atoms): 4,151 s on 16 vCPUs (AMD EPYC)."]}